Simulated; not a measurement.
{"formula": "C17H17I2N2P", "space_group": "P-1", "property": "relaxed structure and formation energy", "method": {"name": "r²SCAN+rVV10", "program": "dft", "known_error": "On molecular and organic crystals with hydrogen in our tests, none with a Hubbard U, it put 14 formation energies 0.1 eV per atom below their measured enthalpies, and made volumes 5% too small, on average. Its competing phases and elements may have used any of our builds. Put on one zero, their energies agreed within 0.13 meV per atom in nine of ten, but about one magnetic run in fifty ended in another state."}, "notes": ["The values with spin–orbit coupling rest on a further run, with no atom moved. All the others leave it out.", "The hull is built from a list of measured and predicted phases of these elements, in the same method. Most of those were relaxed by a learned potential and then loosely by DFT, which in a few left the potential's cell as it was.", "The formation energy leaves out zero-point energy, which matters with so much hydrogen.", "The cohesive energy is relative to free atoms, and not to free molecules.", "An organic compound can lie far above the hull and still keep, since its bonds change only over high barriers.", "The groups are judged by their atoms' distances, and leave out bonds to metals.", "A label such as C1 counts that element's sites, in the structure's order.", "Our list of phases has no other structure of this formula, so none was compared.", "In a crystal of molecules, the gap in r²SCAN+rVV10 was typically 35 to 45% narrower than by G₀W₀ in our tests.", "With spin–orbit coupling a gap in r²SCAN+rVV10 is usually too narrow, so it needn't be nearer the real one than the gap without."], "caution": "Some of these results are doubtful; see the notes after them.", "structure": {"cell": {"a": 7.419, "b": 8.444, "c": 14.533, "alpha": 81.97, "beta": 86.82, "gamma": 81.46}, "sites": [["C", "2i", 0.0018, 0.0174, 0.348], ["C", "2i", 0.014, 0.3387, 0.2758], ["C", "2i", 0.1533, 0.7112, 0.6941], ["C", "2i", 0.1581, 0.8732, 0.6579], ["C", "2i", 0.1673, 0.0685, 0.3174], ["C", "2i", 0.1734, 0.2293, 0.282], ["C", "2i", 0.2123, 0.4111, 0.5807], ["C", "2i", 0.2264, 0.3035, 0.5156], ["C", "2i", 0.269, 0.2967, 0.9502], ["C", "2i", 0.2732, 0.4448, 0.9762], ["C", "2i", 0.307, 0.1794, 0.7998], ["C", "2i", 0.3161, 0.4672, 0.8222], ["C", "2i", 0.3159, 0.718, 0.8959], ["C", "2i", 0.3675, 0.4331, 0.6252], ["C", "2i", 0.3949, 0.2171, 0.4945], ["C", "2i", 0.4501, 0.7595, 0.4626], ["C", "2i", 0.4631, 0.6508, 0.3983], ["H", "2i", -0.0034, 0.8913, 0.3736], ["H", "2i", 0.0213, 0.4631, 0.2461], ["H", "2i", 0.0802, 0.4764, 0.5976], ["H", "2i", 0.1062, 0.2862, 0.4811], ["H", "2i", 0.23, 0.2173, 0.7373], ["H", "2i", 0.1897, 0.7916, 0.8716], ["H", "2i", 0.2877, 0.9146, 0.6364], ["H", "2i", 0.255, 0.4875, 0.0433], ["H", "2i", 0.2904, -0.0188, 0.3193], ["H", "2i", 0.3018, 0.2711, 0.2589], ["H", "2i", 0.337, 0.7375, 0.9668], ["H", "2i", 0.3179, 0.8241, 0.4803], ["H", "2i", 0.2466, 0.0825, 0.8417], ["H", "2i", 0.4506, 0.14, 0.7829], ["H", "2i", 0.342, 0.6319, 0.3651], ["H", "2i", 0.4045, 0.1335, 0.4436], ["H", "2i", 0.4306, 0.7504, 0.8506], ["P", "2i", 0.3696, 0.5764, 0.7082], ["N", "2i", 0.2942, 0.3127, 0.8544], ["N", "2i", 0.3032, 0.5474, 0.897], ["I", "2i", 0.2038, 0.7254, 0.1687], ["I", "2i", 0.233, 0.0833, 0.0373]], "relaxed_in": "r²SCAN+rVV10", "before_relaxation": {"source": "a measured one from the Crystallography Open Database", "space_group": "P-1", "cell": {"a": 7.549, "b": 8.518, "c": 14.909, "alpha": 82.13, "beta": 86.23, "gamma": 80.97}, "sites": [["C", "2i", 0.0144, 0.0272, 0.3456], ["C", "2i", 0.0264, 0.3434, 0.2715], ["C", "2i", 0.1416, 0.7054, 0.6988], ["C", "2i", 0.1434, 0.867, 0.6599], ["C", "2i", 0.1775, 0.0774, 0.3152], ["C", "2i", 0.1837, 0.2323, 0.2788], ["C", "2i", 0.2058, 0.4073, 0.5886], ["C", "2i", 0.2256, 0.2997, 0.5227], ["C", "2i", 0.261, 0.3024, 0.9489], ["C", "2i", 0.2643, 0.4449, 0.9748], ["C", "2i", 0.2981, 0.1815, 0.805], ["C", "2i", 0.3035, 0.4639, 0.8249], ["C", "2i", 0.3116, 0.7114, 0.8969], ["C", "2i", 0.3549, 0.4348, 0.6307], ["C", "2i", 0.397, 0.2257, 0.4999], ["C", "2i", 0.4618, 0.7521, 0.4586], ["C", "2i", 0.4775, 0.6457, 0.3938], ["H", "2i", 0.0121, 0.9209, 0.3699], ["H", "2i", 0.0317, 0.4492, 0.2473], ["H", "2i", 0.0924, 0.4597, 0.6037], ["H", "2i", 0.126, 0.279, 0.4953], ["H", "2i", 0.1799, 0.1628, 0.7937], ["H", "2i", 0.2072, 0.7797, 0.8732], ["H", "2i", 0.2511, 0.9013, 0.6383], ["H", "2i", 0.2516, 0.4713, 0.0337], ["H", "2i", 0.2831, 0.0046, 0.3198], ["H", "2i", 0.2933, 0.2643, 0.2586], ["H", "2i", 0.326, 0.7307, 0.9578], ["H", "2i", 0.3497, 0.8082, 0.4726], ["H", "2i", 0.361, 0.0873, 0.8386], ["H", "2i", 0.3624, 0.2059, 0.7484], ["H", "2i", 0.3755, 0.6287, 0.3669], ["H", "2i", 0.4124, 0.1594, 0.4544], ["H", "2i", 0.4158, 0.734, 0.8598], ["P", "2i", 0.3533, 0.5741, 0.712], ["N", "2i", 0.2844, 0.3148, 0.8569], ["N", "2i", 0.2903, 0.5442, 0.8969], ["I", "2i", 0.2248, 0.7219, 0.1655], ["I", "2i", 0.2311, 0.0879, 0.0338]]}}, "values": {"formation_energy_eV_per_atom": 0.001, "energy_above_hull_meV_per_atom": 229, "cohesive_energy_eV_per_atom": 4.79, "band_gap_eV": 2.92, "gap_is_direct": false, "least_direct_gap_eV": 2.96, "density_g_per_cm3": 1.99, "volume_Å3_per_atom": 11.42, "magnetic_order": "none", "formation_energy_with_spin_orbit_eV_per_atom": 0.002, "band_gap_with_spin_orbit_eV": 2.72, "least_direct_gap_with_spin_orbit_eV": 2.74, "covalent_groups_of_non_metals_per_formula_unit": {"C17H17IN2P": 1}, "dimensions_of_bonding": 0, "is_polar": false, "nearest_neighbours_Å": {"C–H": 1.08, "C–N": 1.35, "C–C": 1.36, "C–P": 1.83, "C–I": 2.09, "H–I": 2.83}, "neighbours": {"C1, C2, C4, C5, C6, C7, C8, C15, C16 and C17": "1 H at 1.08 to 1.09 Å and 2 C at 1.39 to 1.40 Å (C–C–C 120°)", "C3 and C14": "2 C at 1.40 Å (119° apart) and 1 P at 1.83 Å", "C9": "1 C at 1.36 Å, 1 N at 1.38 Å (C–C–N 107°) and 1 I at 2.09 Å", "C10": "1 H at 1.08 Å, 1 C at 1.36 Å and 1 N at 1.37 Å (C–C–N 107°)", "C11 and C13": "3 H at 1.08 to 1.09 Å and 1 N at 1.45 to 1.46 Å", "C12": "2 N at 1.35 Å (107° apart) and 1 P at 1.83 Å", "H1, H2, H3, H4, H5, H6, H7, H8, H9, H10, H11, H12, H13, H14, H15, H16 and H17": "1 C at 1.08 to 1.09 Å", "P": "3 C at 1.83 Å", "N1 and N2": "3 C at 1.35 to 1.46 Å", "I1": "2 H at 2.83 and 2.87 Å (72° apart)", "I2": "1 C at 2.09 Å"}, "lowest_mixture_of_other_formulas": [{"formula": "C", "share_of_atoms": 0.378}, {"formula": "NH4I", "space_group": "P4/nmm", "share_of_atoms": 0.308, "formation_energy_eV_per_atom": -0.499, "structure_is_from": "the Materials Project"}, {"formula": "CH4", "space_group": "I-43m", "share_of_atoms": 0.288, "formation_energy_eV_per_atom": -0.258, "structure_is_from": "the Materials Project"}, {"formula": "P", "share_of_atoms": 0.026}], "energy_above_that_mixture_meV_per_atom": 229}, "measured": ["The calculation began from the structure of COD 4087578 (Karthik et al., Organometallics, 2015, doi:10.1021/acs.organomet.5b00336)."], "notes_on_the_results": {"notes": ["DFT reaches this structure both by itself and after a learned potential has taken the relaxation's first steps. No distortion of lower symmetry was looked for, except any that an order of spins or orbitals brings, so the crystal may be unstable against one.", "The strongest bonds, judged by their lengths, form separate C₁₇H₁₇PN₂I groups and single I atoms, and the shortest contact between those is H–H at 2.44 Å. That joins two of one kind of part, and not parts of different kinds. Between atoms other than H it is I–I at 3.37 Å.", "The formation energy is relative to graphite, H₂ molecules, black P (measured enthalpies usually start from red P or else from white P, which lies higher), N₂ molecules and solid I₂.", "No moments survive from a start with parallel spins.", "The band gap is indirect, from the zone-boundary point k = (0, 0.5, 0) to the zone-boundary point k = (0, 0, 0.5). The least direct gap lies at the zone-boundary point k = (0, 0, 0.5). Here k is in the reciprocal axes of the conventional cell.", "Its band edges weren't searched for again with spin–orbit coupling, so its gap with that may be too wide."]}, "run_times": {"relaxation_and_ground_state": ["The learned potential PET-MAD, first guess at the structure, which DFT may not use (78 atoms): 64 s on 4 vCPUs (AMD EPYC).", "r²SCAN+rVV10 single point, 3 runs (78 atoms): from 15 s to 33 s (both of those: 12 k-points, spin-polarised) on 16 vCPUs (Intel Xeon), summing to 63 s.", "r²SCAN+rVV10 relaxation, 3 runs (78 atoms): from 19 s (60 k-points, 2 steps) to 75 s (12 k-points, 17 steps) on 16 vCPUs, summing to 2.5 min.", "r²SCAN+rVV10 single point with band energies, 2 runs (78 atoms, 12 k-points): 8 s (bands at 14 k-points) and 45 s (bands at 37 k-points) on 16 vCPUs.", "r²SCAN+rVV10+SOC single point with band energies (78 atoms, 8 k-points, bands at 11 k-points): 19 s on 16 vCPUs (AMD EPYC).", "Together these used 81 vCPU-minutes."]}}